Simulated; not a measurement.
{"formula": "CsRb2NpF8", "space_group": "I-4m2", "property": "magnetic ground state among collinear orders", "method": {"name": "r²SCAN", "program": "dft", "known_error": "On compounds of Ce, Yb and the actinides in our tests, it told rightly whether a magnet has a net moment or is an antiferromagnet in 29 of 41, and gave moments to 30 of 43 that have no magnetic order."}, "notes": ["The moments are spins alone, and a site's is that within a sphere whose radius is about 0.4 of its atom's shortest bond.", "The values with spin–orbit coupling rest on a further run, with no atom moved and the spins started along c. All the others leave it out. A small change in an actinide's spin doesn't show that the coupling matters little.", "A partly filled 5f shell has several states in r²SCAN, and a calculation can end in one that is up to 0.1 eV per atom above the lowest, with another gap and another ranking of the magnetic orders.", "The moments on neptunium are the spins alone, without the orbital moment, which opposes the spin and is usually as large or larger. The real moments on neptunium, and their order, may be quite different, or they may vanish.", "r²SCAN puts the filled 5f levels of neptunium too high and the empty ones too low, so the real gap may be much wider than r²SCAN's, as it was by 1.5 to 2 eV in our tests of three dioxides."], "caution": "Some of these results are doubtful; see the notes after them.", "values": {"magnetic_order": "ferromagnetic", "kind_of_order_is_decided_in_this_method": false, "net_moment_μB_per_formula_unit": 2.0, "magnetisation_T": 0.096, "site_moments_μB": {"Np": 1.8}, "with_spin_orbit": {"sizes_of_spin_moments_μB": {"Np": 1.68}, "net_spin_moment_μB_per_formula_unit": 1.88}, "without_it_on_the_same_k_points": {"sizes_of_spin_moments_μB": {"Np": 1.8}, "net_spin_moment_μB_per_formula_unit": 2.0}, "list_of_orders": [{"order": "spins opposed in none of the Np–Np pairs at 6.21 Å and all at 7.66 Å", "energy_meV_per_magnetic_atom": -0.1}, {"order": "spins opposed in all of the Np–Np pairs at 6.21 Å and half at 7.66 Å", "energy_meV_per_magnetic_atom": 0.0}, {"order": "parallel spins", "energy_meV_per_magnetic_atom": 0}, {"order": "spins opposed in half of the Np–Np pairs at 6.21 Å and half at 7.66 Å", "energy_meV_per_magnetic_atom": 0.0}]}, "structure": {"cell": {"a": 6.205, "c": 12.547}, "sites": [["Cs", "2a", 0, 0, 0], ["Rb", "2b", 0, 0, 0.5], ["Rb", "2c", 0, 0.5, 0.25], ["Np", "2d", 0, 0.5, 0.75], ["F", "16j", 0.202, 0.2927, 0.6497]], "relaxed_in": "r²SCAN", "starting_structure": "a calculated one from the Alexandria database"}, "ground_state": {"method": "r²SCAN", "program": "dft", "energy_above_hull_meV_per_atom": 6}, "notes_on_the_results": {"notes": ["By their coarse meshes of k-points, the list's energies can be several meV off.", "The lowest orders that were compared lie within 1 meV per magnetic atom of each other, so in this method the crystal would order only below about 10 K, if at all, unless other pairs of spins couple more strongly.", "The magnetic order is undecided, since the lowest states are too close to rank with confidence. One of them has opposed spins and no net moment, and the values are for another.", "This is the lowest state found from five collinear starts. The list's distances and energies, per Np, are from rougher runs with fewer k-points, on the structure relaxed from parallel spins. With the full k-points, and relaxed only where that promised a gain, the best other state lies within 0.1 meV per Np of it. The list leaves out the state without moments, which lies at +1625."]}}